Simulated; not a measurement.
{"formula": "Rb2Mg3S4", "space_group": "Ibam", "property": "electric field gradients and quadrupole couplings", "method": {"name": "r²SCAN+rVV10", "program": "dft", "known_error": "In our tests on 74 crystals, 83 quadrupole couplings of various elements lay typically 10% from the measured ones, and within 25% four times in five, though small ones can be far off."}, "notes": ["The gradients are for atoms at rest. Vzz is the tensor's principal value of largest size. A coupling is the size of eQVzz/h, for the isotope's tabulated quadrupole moment Q (Stone, IAEA, INDC(NDS)-0833, 2021). A site's number counts its element's sites in the structure's order.", "The remaining notes are on the crystal's structure and ground state.", "The gap in r²SCAN+rVV10 is typically 20 to 30% too narrow, by our tests."], "caution": "Some of these results are doubtful; see the notes after them.", "values": {"sites": {"Rb": {"Vzz_1e21_V_per_m2": 1.75, "asymmetry": 0.85, "isotope": "87Rb", "quadrupole_coupling_size_MHz": 5.65, "highest_NQR_line_MHz": 3.15}, "Mg1": {"Vzz_1e21_V_per_m2": -0.61, "asymmetry": 0.29, "Vzz_axis": "along b", "isotope": "25Mg", "quadrupole_coupling_size_MHz": 2.96, "highest_NQR_line_MHz": 0.872}, "Mg2": {"Vzz_1e21_V_per_m2": -1.42, "asymmetry": 0.18, "Vzz_axis": "at 25° to its shortest bond (to S)", "isotope": "25Mg", "quadrupole_coupling_size_MHz": 6.81, "highest_NQR_line_MHz": 2.03}, "S": {"Vzz_1e21_V_per_m2": -1.2, "asymmetry": 0.39, "isotope": "33S", "quadrupole_coupling_size_MHz": 2.01, "highest_NQR_line_MHz": 1.03}}}, "structure": {"cell": {"a": 5.999, "b": 11.263, "c": 13.771}, "sites": [["Rb", "8j", 0.2365, 0.381, 0], ["Mg", "4a", 0, 0, 0.25], ["Mg", "8g", 0, 0.2768, 0.25], ["S", "16k", 0.2172, 0.1347, 0.1481]], "relaxed_in": "r²SCAN+rVV10", "starting_structure": "a guess, made by putting other elements into another crystal's structure, and relaxing or resizing it with learned potentials"}, "ground_state": {"method": "r²SCAN+rVV10", "program": "dft", "energy_above_hull_meV_per_atom": 0, "magnetic_order": "none"}, "notes_on_the_results": {"notes": ["Where the asymmetry is near 1, Vzz's sign and axis say little."]}, "run_times": {"this_property": ["r²SCAN+rVV10 single point with electric field gradients (18 atoms, 128 k-points): 8 s on 16 vCPUs (AMD EPYC)."]}}